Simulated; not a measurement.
{"formula": "Pd3RhTe8", "space_group": "C2/m", "property": "orbital make-up of the electronic states", "method": {"name": "r²SCAN+rVV10, with Löwdin's projections of the states", "program": "our DFT code", "known_error": "In our tests on 61 crystals, our DFT code and VASP agreed within 0.05 eV on a centre and 1 point on a share nine times in ten, but another choice of orbitals often changes a share by 10 to 60% of itself, and typically moves a centre by 0.1 eV, or by 0.3 for an early metal's d and 0.7 for a metal's p."}, "notes": ["Our DFT code projects the states on free atoms' orbitals, made orthogonal by Löwdin's method, and our own script averages over energy, so counts and shares are approximate.", "A shell's centre is the mean energy of the middle 80% of its filled states, over all its element's atoms, and its marks are the means around their 10% and 90% points. Its count includes its share of the bonds, so a formally empty shell has one too.", "Energies are from the Fermi level, and states are counted down to −12 eV, or −17 for Te 5s and Te 5p. A shell may have gaps between its marks, so its centre is a mean and needn't be a level. Weight in a distant band can pull a mark far out, and the centre too.", "Densities of states are of both spins, and are converged to about 5%, except beside narrow peaks and in dips. Those at the Fermi level are averaged over about 0.1 eV, so beside a steep edge they take in its tail.", "The rest of the states lies in shells that aren't named, such as most elements' outer s, or in no orbital, as between the atoms. Most metals' empty p shells aren't projected on, so their neighbours' counts and shares take in part of that weight.", "These states are calculated without spin–orbit coupling, which would split Te 5p."], "structure": {"cell": {"a": 10.423, "b": 8.062, "c": 8.729, "beta": 126.95}, "sites": [["Pd", "2a", 0, 0, 0], ["Pd", "4f", 0.25, 0.25, 0.5], ["Rh", "2b", 0, 0.5, 0], ["Te", "4i", 0.2081, 0, 0.6707], ["Te", "4i", 0.2973, 0, 0.3338], ["Te", "8j", 0.0514, 0.2553, 0.8399]], "relaxed_in": "r²SCAN+rVV10", "starting_structure": "a calculated one from the Alexandria database"}, "values": {"filled_shells": {"Pd 4d": {"electrons_per_atom": 9.1, "centre_eV": -3.83, "lower_mark_eV": -5.4, "upper_mark_eV": -2.3}, "Rh 4d": {"electrons_per_atom": 8.3, "centre_eV": -2.83, "lower_mark_eV": -5.0, "upper_mark_eV": -1.2}, "Te 5s": {"electrons_per_atom": 1.9, "centre_eV": -11.67, "lower_mark_eV": -12.9, "upper_mark_eV": -6.9}, "Te 5p": {"electrons_per_atom": 4.1, "centre_eV": -3.43, "lower_mark_eV": -5.8, "upper_mark_eV": -0.9}}, "states_at_the_fermi_level_per_eV_per_atom": 0.33, "mean_states_per_eV_per_atom_in_ranges_from_the_fermi_level": {"−1.5 to 0 eV": 0.53, "−0.3 to 0 eV": 0.32, "0 to 0.3 eV": 0.42, "0 to 1.5 eV": 0.5}, "shares_at_the_fermi_level_percent": {"Te 5p": 68, "Pd 4d": 18, "Rh 4d": 6, "Te 5s": 5, "the rest": 4}, "states_at_the_fermi_level_per_eV_per_atom_of_its_element": {"Pd 4d": 0.23, "Rh 4d": 0.23, "Te 5s": 0.024, "Te 5p": 0.33}}, "ground_state": {"method": "r²SCAN+rVV10", "program": "our DFT code", "energy_above_hull_meV_per_atom": 1, "magnetic_order": "none"}, "notes_on_the_results": {"notes": ["Within 1.5 eV of the Fermi level the density of states, per eV and atom and averaged over about 0.1 eV, is highest (0.77) at −1.30 eV. Within 1.5 eV of the Fermi level it is lowest (0.30) at −0.05 eV."]}, "run_times": {"this_property": ["Our DFT code, r²SCAN+rVV10 single point with density of states (12 atoms, 6×6×6 k-mesh, 12×12×12 k-mesh for the density of states): 88 s on 16 vCPUs (AMD EPYC)."]}}